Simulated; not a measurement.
{"formula": "CaLaAuGe", "space_group": "F-43m", "property": "optical response and colour of a metal", "method": {"name": "r²SCAN", "program": "dft", "known_error": "In our tests on 21 metals, its reflectance near 633 nm missed the measured one by 4 percentage points in the median, but by 19 to 28 in copper, TiN and AuAl₂, and in an earlier test by 38 in VN."}, "notes": ["The spectrum is that of independent particles, without local fields or spin–orbit coupling. The free electrons' damping isn't calculated, but taken as 0.1 eV. The transitions between bands are smeared by 0.1 eV, and their lifetimes, which would smooth peaks and dips, are left out.", "A reflectance is a flat surface's at normal incidence, and the colour is that of its mirror reflection in daylight. They and ε are means over polarisations. The film is free-standing and has that mean ε, and the sunlight is AM1.5G. The sphere is far smaller than the wavelength, and a value for a range is a mean over photon energy. The dip is the lowest clear local minimum from 390 to 750 nm, and its place is only rough.", "r²SCAN puts the filled d bands of Au too high, so any transitions from them begin too low, in a true metal by some tenths of an eV. r²SCAN misplaces the f levels of La, so the transitions from or to them are unreliable.", "The lowest plasmon is taken as the first energy at which ε₁ rises through zero with an ε₂ under 2, or under 5 if that zero is sharp. The strongest peak of energy loss can lie far higher. Over 8 eV ε₁ often grazes zero, so the plasmon can be many eV wide, and another zero could have counted. Its energy hasn't been tested against measurement."], "caution": "The crystal's structure or ground state is in some doubt; see the notes after the results.", "values": {"unscreened_plasma_energy_of_free_electrons_eV": 1.55, "lowest_plasmon_eV": 8.42, "interband_onset_eV": null, "reflectance_percent": {"450 nm": 60, "550 nm": 58, "633 nm": 48, "650 nm": 47}, "permittivity_at_633_nm": {"ε1": 4.1, "ε2": 18}, "dip_in_reflectance": {"wavelength_nm": 660, "reflectance_percent": 47}, "interband_ε2": {"0.5 eV": 142, "0.75 eV": 46, "1 eV": 28, "1.25 eV": 32, "1.5 eV": 23, "2 eV": 19, "3 eV": 8.2, "5 eV": 5.8}, "colour_CIELAB": {"L*": 80, "a*": -5, "b*": -4, "C*": 6}, "sunlight_absorbed_by_an_opaque_piece_percent": 42, "daylight_through_a_10_nm_film_percent": 21, "absorption_of_a_small_sphere_in_water_um2_per_um3": {"400 to 700 nm": 17, "700 to 1350 nm": 6.1}, "mean_interband_ε2_from_800_to_2500_nm": 43}, "structure": {"cell": {"a": 7.409}, "sites": [["Ca", "4a", 0, 0, 0], ["La", "4b", 0.5, 0.5, 0.5], ["Au", "4c", 0.25, 0.25, 0.25], ["Ge", "4d", 0.75, 0.75, 0.75]], "relaxed_in": "r²SCAN", "starting_structure": "a calculated one from the Alexandria database"}, "ground_state": {"method": "r²SCAN", "program": "dft", "energy_above_hull_meV_per_atom": 54, "magnetic_order": "none"}, "notes_on_the_results": {"notes": ["The mean ε₁ first rises through zero at 0.12 eV, but with an ε₂ of 90 that is too damped to count as a plasmon. The lowest zero that is sharp, or has little loss, is the plasmon at 8.42 eV.", "Up to 8 eV, the mean ε₂ of the transitions between bands has local peaks of 155 at 0.5 eV, 23 at 2.2 eV, 6.5 at 4.0 eV and 9.3 at 5.8 eV. It is already over 1 at 0.3 eV, the lowest energy that is looked at, so no onset is given. A clear window, in which it stays under 1 just above the plasmon, is looked for only where the plasmon lies under 5 eV.", "Between 0.5 and 5 eV, a small sphere of it in water absorbs with its most prominent peak at 3.42 eV, where its cross-section for each volume is 69 μm² per μm³ and ε is −2.5 + 5.1i. The sphere's plasmon needs ε₁ near −3.5 and a small ε₂.", "The remaining notes are on the crystal's structure and ground state.", "The ground state's bands, in r²SCAN, touch or overlap only slightly, and that functional can close a real gap."]}, "run_times": {"this_property": ["r²SCAN single point with independent-particle optics (4 atoms, 9×9×9 k-mesh, 73 bands, k·p interpolation between the k-points): 26 s on 4 vCPUs (AMD EPYC)."]}}